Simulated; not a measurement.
{"formula": "MgGaAlSe4", "space_group": "I-4", "property": "dielectric response", "method": {"name": "r²SCAN perturbation theory for the field, and r²SCAN+rVV10 finite displacements for the vibrations, at 0 K", "program": "dft", "known_error": "In our tests against measurements, in r²SCAN, electronic permittivities of main-group and closed-shell compounds were typically 4% too high (65 crystals), and static ones under 20 were 4% off (85, mostly measured at room temperature)."}, "notes": ["The indices and the reflectance, at normal incidence, hold well below the gap and above the vibrations, and the polarisability is by Clausius and Mossotti's relation. A single permittivity is a mean over directions, and the single index and the reflectance follow from the mean electronic permittivity. The principal indices are listed lowest first, and the birefringence is their spread.", "Tensors have x along a and y in the plane of a and b, and a Born tensor is that of the atom at its site's listed position, with a row for each direction of the field.", "The listed frequencies are harmonic, at Γ and transverse, with each degenerate set given once. Stability away from Γ wasn't calculated.", "The static permittivity is for a cell that keeps its shape, so it leaves out any part from a piezoelectric strain.", "The remaining notes are on the crystal's structure and ground state.", "The gap in r²SCAN+rVV10 is typically 20 to 30% too narrow, by our tests."], "structure": {"cell": {"a": 5.734, "c": 10.713}, "sites": [["Mg", "2a", 0, 0, 0], ["Ga", "2c", 0, 0.5, 0.25], ["Al", "2b", 0, 0, 0.5], ["Se", "8g", 0.2318, 0.2414, 0.6338]], "relaxed_in": "r²SCAN+rVV10", "starting_structure": "a calculated one from the Open Quantum Materials Database"}, "values": {"static_permittivity": 8.02, "electronic_permittivity": 5.41, "ionic_permittivity": 2.61, "refractive_index": 2.33, "principal_refractive_indices": [2.309, 2.309, 2.361], "birefringence": 0.052, "reflectance_below_the_gap": 0.159, "electronic_polarisability_Å3_per_formula_unit": 25.0, "static_permittivity_tensor": [[7.71, 0, 0], [0, 7.71, 0], [0, 0, 8.63]], "electronic_permittivity_tensor": [[5.33, 0, 0], [0, 5.33, 0], [0, 0, 5.57]], "born_charges_e": [{"site": "Mg", "mean": 2.0, "tensor": [[2.09, -0.36, 0], [0.36, 2.09, 0], [0, 0, 1.83]]}, {"site": "Ga", "mean": 2.54, "tensor": [[2.43, -0.29, 0], [0.29, 2.43, 0], [0, 0, 2.77]]}, {"site": "Al", "mean": 2.49, "tensor": [[2.4, 0.71, 0], [-0.71, 2.4, 0], [0, 0, 2.68]]}, {"site": "Se", "mean": -1.76, "tensor": [[-1.89, -0.29, -0.57], [-0.25, -1.58, 0.29], [-0.49, 0.22, -1.82]]}], "infrared_active_frequencies_cm-1": [83, 114, 118, 123, 225, 249, 280, 284, 350, 369], "permittivity_that_each_adds": [0.12, 0.13, 0.02, 0.17, 0.37, 0.44, 0.6, 0.08, 0.4, 0.26], "other_optical_frequencies_cm-1": [132, 182, 209], "highest_polar_longitudinal_frequency_cm-1": 398}, "ground_state": {"method": "r²SCAN+rVV10", "program": "dft", "energy_above_hull_meV_per_atom": 1, "magnetic_order": "none"}, "notes_on_the_results": {"notes": ["Of the 2.61 that the ions add to the mean permittivity, 0.60 comes from the vibration at 280 cm⁻¹ (kinetic energy 81% Mg and 18% Se), 0.44 from that at 249 cm⁻¹ (56% Ga and 43% Se) and 0.40 from that at 350 cm⁻¹ (81% Al and 16% Se). The lowest vibration that adds 0.1 or more is at 83 cm⁻¹ (82% Se and 10% Mg), and adds 0.12. The polar vibrations' mean frequency, weighted by what each adds and taken over inverse squares, is 194 cm⁻¹.", "The lowest optical vibration's kinetic energy is 82% Se and 10% Mg, and the highest one's 81% Al and 14% Se."]}, "run_times": {"this_property": ["r²SCAN+rVV10 finite-difference Γ-point phonons with their ground state (7 atoms, 5×5×5 k-mesh): 96 s on 16 vCPUs (Intel Xeon).", "r²SCAN DFPT permittivity and Born charges with their ground state (7 atoms, 5×5×5 k-mesh, further k-points of its own for the field's response): 21 s on 16 vCPUs (Intel Xeon).", "Together these used 31 vCPU-minutes."]}}